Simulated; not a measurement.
{"formula": "Ag7IrF12", "space_group": "P-1", "property": "Bader charges", "method": {"name": "r²SCAN, with Bader's analysis of the density", "program": "our DFT code", "known_error": "In our tests on over 100 crystals, our DFT code's and VASP's mean charges of an element differed by 0.01 e in the median, and by about 0.3 e at most, in perchlorates, where our DFT code's match a calculation with all the electrons."}, "notes": ["Sites are numbered by element in the order of the structure's list, and are given only where an element's atoms differ by 0.05 e or more.", "A Bader charge is not an oxidation state: in a salt it's usually smaller, and in an alloy it also counts how the atoms share the space.", "Our own script averages the atoms' charges, and gives any maximum of the density on a bond between two like atoms of a non-metal or metalloid to those atoms.", "Electrons between the atoms, as in an electride, count as an atom's unless the density has a maximum there.", "The values leave out spin–orbit coupling.", "The remaining notes are on the crystal's structure and ground state.", "Without a U, r²SCAN can turn an insulating oxide or halide with moments into a metal.", "The magnetic orders were compared without spin–orbit coupling, which is strong on Ir, and can change which is lowest.", "r²SCAN can give a metal moments that are too large, or that the real one lacks, and can choose the wrong order."], "caution": "The crystal's structure or ground state is in some doubt; see the notes after the results.", "structure": {"cell": {"a": 7.18, "b": 8.24, "c": 10.135, "alpha": 77.6, "beta": 73.17, "gamma": 83.7}, "sites": [["Ag", "2i", 0.0024, 0.6167, 0.5989], ["Ag", "2i", 0.2184, 0.9217, 0.3432], ["Ag", "2i", 0.2247, 0.3699, 0.9325], ["Ag", "2i", 0.2493, 0.7499, 0.7509], ["Ag", "2i", 0.2738, 0.1307, 0.5669], ["Ag", "2i", 0.2817, 0.579, 0.1564], ["Ag", "2i", 0.4956, 0.8866, 0.8996], ["Ir", "1a", 0, 0, 0], ["Ir", "1h", 0.5, 0.5, 0.5], ["F", "2i", 0.0342, 0.7026, 0.3633], ["F", "2i", 0.0389, 0.4167, 0.1596], ["F", "2i", 0.0622, 0.8986, 0.6205], ["F", "2i", 0.0945, 0.7639, 0.0181], ["F", "2i", 0.1673, 0.0583, 0.0992], ["F", "2i", 0.201, 0.0601, 0.8272], ["F", "2i", 0.2975, 0.4423, 0.6721], ["F", "2i", 0.335, 0.4411, 0.4], ["F", "2i", 0.4051, 0.7351, 0.4805], ["F", "2i", 0.4387, 0.6014, 0.8797], ["F", "2i", 0.464, 0.0828, 0.3422], ["F", "2i", 0.4673, 0.795, 0.1352]], "relaxed_in": "r²SCAN", "starting_structure": "a calculated one from the Alexandria database"}, "values": {"mean_charges_e": {"Ag": 0.85, "Ir": 2.12, "F": -0.68}, "charges_of_unlike_sites_e": {"Ag1": 0.79, "Ag2": 0.9, "Ag3": 0.82, "Ag4": 0.92, "Ag5": 0.82, "Ag6": 0.92, "Ag7": 0.79, "F1": -0.72, "F2": -0.71, "F3": -0.71, "F4": -0.66, "F5": -0.64, "F6": -0.63, "F7": -0.63, "F8": -0.63, "F9": -0.65, "F10": -0.71, "F11": -0.71, "F12": -0.71}, "mean_basin_volumes_Å3": {"Ag": 17.3, "Ir": 11.8, "F": 12.3}}, "ground_state": {"method": "r²SCAN", "program": "our DFT code", "energy_above_hull_meV_per_atom": 26, "magnetic_order": "ferrimagnetic", "kind_of_order_is_decided_in_this_method": false}, "notes_on_the_results": {"notes": ["The remaining notes are on the crystal's structure and ground state.", "The crystal's relaxation began in space group R-3 with 20 atoms in the primitive cell, and didn't keep that symmetry.", "The magnetic order is undecided, since a start with parallel spins from this structure ends lower.", "Against the structure on which the magnetic orders were first compared, the lowest one's relaxation strains the crystal by up to 34.0% and shifts atoms by up to 1.35 Å.", "Relaxed from the crystal's structure, a start with parallel spins ends as low or lower, so the magnetic order is in doubt.", "The magnetic order is in doubt, since the runs that ranked the orders may have filled the orbitals differently.", "The ground state's Fermi level lies about 0.4 eV below a gap of about 0.8 eV, with 4 holes between them for every 40 atoms."]}, "run_times": {"this_property": ["Our DFT code, r²SCAN single point with Bader charges (40 atoms, 160 k-points, spin-polarised): 8.1 min on 16 vCPUs (AMD EPYC)."]}}